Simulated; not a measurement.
{"formula": "BaPbI4", "space_group": "C2/m", "property": "effective masses", "method": {"name": "r²SCAN+rVV10 without spin–orbit coupling or phonons, as the bare bands' conductivity masses, averaged over each edge's carriers at 300 K", "program": "The DFT code and BoltzTraP2 26.3.1", "known_error": "Without spin–orbit coupling, masses in compounds of Tl, Pb, Bi, Po or At can be far off, and in our tests on two lead chalcogenides were about four times the measured ones or more."}, "notes": ["The layers lie in the bc plane.", "A carrier's mass is the harmonic mean over directions.", "The distance to the next band is the least at one k-point, among the states within 0.1 eV of the edge.", "Spin–orbit coupling on its heavy atoms can change the masses markedly.", "Coordinates of k are in the reciprocal axes of the conventional cell.", "The remaining notes are on the crystal's structure and ground state.", "Without spin–orbit coupling, the gap in r²SCAN+rVV10 of a halide of Tl or Pb is typically about 10% too narrow.", "With spin–orbit coupling a gap in r²SCAN+rVV10 is usually too narrow, so it needn't be nearer the real one than the gap without."], "values": {"electron_mass_mₑ": 0.5, "electron_masses_by_direction_mₑ": {"along b": 0.23, "at 17° from the normal to the ab plane": 0.81, "at 17° from a": 2.4}, "electron_mass_within_layers_mₑ": 0.39, "electron_density_of_states_mass_mₑ": 0.7, "effective_density_of_conduction_states_at_300_K_per_cm3": 1.5e+19, "conduction_bottom_at": "zone-boundary point k = (1, 0, 0)", "distance_to_the_next_conduction_band_eV": 0.83, "hole_mass_mₑ": 1.4, "hole_masses_by_direction_mₑ": {"at 14° from a": 3.8, "across that direction": 1.0}, "hole_mass_within_layers_mₑ": 1.3, "hole_density_of_states_mass_mₑ": 2.9, "effective_density_of_valence_states_at_300_K_per_cm3": 1.2e+20, "valence_top_at": "near k = (0.14, 0.32, −0.03)", "distance_to_the_next_valence_band_eV": 0.26}, "structure": {"cell": {"a": 16.173, "b": 4.813, "c": 8.417, "beta": 121}, "sites": [["Ba", "2a", 0, 0, 0], ["Pb", "2d", 0, 0.5, 0.5], ["I", "4i", 0.1312, 0, 0.781], ["I", "4i", 0.367, 0, 0.6825]], "relaxed_in": "r²SCAN+rVV10", "starting_structure": "a calculated one, made by putting other elements into a structure from the Materials Project or the Crystallography Open Database and relaxing it with the learned potential PET-OMat"}, "ground_state": {"method": "r²SCAN+rVV10", "program": "dft", "energy_above_hull_meV_per_atom": 61, "magnetic_order": "none"}, "run_times": {"this_property": ["r²SCAN+rVV10 single point with band energies, 2 runs (6 atoms, 45 k-points): 5 s (bands at 1 k-point) and 15 s (bands at 58 k-points) on 4 vCPUs (AMD EPYC).", "r²SCAN+rVV10 single point with band energies, 5 runs (6 atoms, 45 k-points): from 8 s (bands at 259 k-points) to 11 s (bands at 320 k-points) on 16 vCPUs, summing to 45 s.", "BoltzTraP2, band interpolation and Boltzmann transport (6 atoms, 4 bands, 668 irreducible k-points): 30 s on 4 vCPUs (AMD EPYC).", "Together these used 15 vCPU-minutes."]}}